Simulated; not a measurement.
{"series": "Guests put into the same voids of amorphous Zr₄₁Si₁₁N₄₈, in which only the guest changes", "guest": "In", "host": "amorphous Zr₄₁Si₁₁N₄₈", "what": "One extra In atom, put in turn into each cell's roomiest void and the roomiest that lies 4.5 Å or more from that, and the lowest way that was found out of the place in which it comes to rest. That can be the site of a host atom, which it has pushed away. These are single hops, often uphill or with neighbours moving too, and not a path across the film.", "method": "Plane-wave PAW DFT in our DFT code, in neutral cells at the host's own lattice, with a Gaussian smearing of 0.1 eV and no vibrational terms. r²SCAN relaxed the atoms to about 0.025 eV/Å, and ran climbing-image elastic bands to 0.06, at the one k-point (¼, ¼, ¼) and without the program's default test that a top has only one unstable direction. Its energies are single points with a search for lower electronic states, on a shifted 2×2×2 mesh, with a smooth cutoff centred on 510 eV, and are extrapolated to no smearing. PBEsol and RPBE have the same structures, scaled to the host's volume in that functional, with no relaxation or search of their own, so a very low barrier can come out negative. They start from r²SCAN's state, or for a foreign guest from V to Ni afresh, with a moment on it.", "search": "The learned potential PET-MAD-S 1.6 let the guest fall, up to six times, to any lower state that it found within 2 Å or behind a barrier under 0.3 eV. It then pulled it in up to 16 directions until it rested in a well 2 Å or more away, and relaxed up to six of those paths. r²SCAN ran up to four of the lowest. From r²SCAN's start, another learned potential then made bands to up to 32 points around the guest, and r²SCAN ran up to three of the lowest. Where r²SCAN met a lower start, both searches proposed again from there, for up to six rounds in all. r²SCAN's lowest band from the last start that moves the guest 1.8 Å or more is given, with any that ends in a well preferred.", "definitions": "The solution energy is the cell's with the guest, less the host's and that of an atom of the guest's element. Where the host relaxed to a lower state once the guest was taken out, that state is the reference (host_settled_by_eV). The barrier is the path's top over its start, and the top over the element is the sum of those two. Any settling of the glass along the path counts in its top and end. An element's reference is its crystal, relaxed in each functional: body-centred tetragonal In. A rate is (kT/h) exp(−barrier/kT), with that prefactor assumed, for a guest that is already at the start. It ignores the hop back, and so is no rate of diffusion. Neighbours lie within 0.45 Å of the sum of the two covalent radii. Charges and volumes are Bader's, and are null where the program warned of unstable basins at or beside the guest, and for Be, whose charges proved erratic. Moments are Hirshfeld's, and in a host that is otherwise no magnet a small one on the cell alone may be an artefact. atoms_near lists those within 3.6 Å of the guest, by their x, y and z from it in Å. band is at the one k-point, and gives each image's distance of the guest from its start in Å, and its energy in eV. Of the other bands, an unfinished one was usually stopped as too high, so its top is no saddle, and one to no well ends under 0.05 eV below its top. band's_warnings are the program's own codes. estimated_change_at_a_relaxed_volume_eV comes from the pressures and the bulk modulus, and isn't included in any value.", "lab_check": "This missed its check. It rests on three loose measurements of Cu's activation energy, with a mark of 25% on average. The last probably includes the energy of solution, and our mean top over the element is 58% under it. We found no value that we could use for amorphous Ta–N, Ta–Si–N, Ti–Si–N, W–N or a carbide. In 32 scored cases in metallic glasses the same barrier was on average 53% off, and too low in all. So these single hops' barriers and rates shouldn't be taken for those of long-range diffusion. No solution energy was checked.", "known_errors": "Sites differ, so in nitrides and carbides a case's mean solution energy has a standard error of about 0.24 eV (34% of its typical size), and its mean barrier one of 0.23 eV (18%). In other hosts those are 0.16 eV (26%) and 0.18 eV (16%). A missed path leaves a barrier too high, and a missed site leaves a solution energy too high and usually its barrier too low. A settling of the glass that no run exposed counts as binding, and leaves a solution energy too low. The later rounds of the search lowered the first round's top by over 0.1 eV in 161 of 791 voids. In 5% of hops the motion across the top is chiefly the host's, so the barrier of the guest's own step may differ. In 15 cases, a search twice as hard from another seed moved 90 solution energies by a mean of 0.24 eV (31% of their mean size): 22 down and 14 up by over 0.1 eV, and at worst by 2.0. It moved 88 barriers by a mean of 0.29 eV (22% of their mean size): 22 down and 24 up by over 0.1 eV, and at worst by 2.5. It moved those 15 cases' mean barriers by a mean of 0.16 eV (12% of their mean size). Going from the one k-point to the mesh moved 1309 barriers of voids and vacancies by a mean of 0.05 eV (5% of their mean size), and a 3×3×3 mesh then moved 16 voids' barriers by a mean of 0.02 eV (1% of their mean size). VASP's r²SCAN, on the same structures, differed from 23 barriers by a mean of 0.005 eV (0.5% of their mean size). The test of a top's order left 13 voids' barriers unchanged, 12 of them in metallic glasses. Three more, in trial cells of nitrides, gave no comparison, as the repeat found a lower start. No larger cell was tried.", "the_host": {"cells": "3 periodic cells with no surface, chosen from four or five for a low energy and no strong Bragg peak, though so small a cell can be partly ordered or demixed. Learned potentials quenched them from the melt (NEP89, under 1 GPa, at about 100 and 500 K/ps; PET-MAD-S 1.6 at about 200 K/ps), with springs to keep hot anions from pairing. The learned PET-MAD-S 1.6 annealed each briefly and kept whichever of 430 or more local disturbances, swaps of unlike atoms among them, lowered it, and r²SCAN relaxed it to about zero stress. Such a glass can still settle further, and a deposited film can be more porous, less pure or crystalline.", "atoms_in_a_cell": {"N": 54, "Si": 12, "Zr": 46}, "in_r²SCAN_without_spin": {"density_g_cm3": 5.44, "one_cell's_rough_bulk_modulus_GPa": 140, "states_at_the_Fermi_level_per_eV_and_atom": 0.15}}, "over_the_voids": {"solution_energy_eV": {"count": 6, "mean": {"r²SCAN": 1.46, "PBEsol": 1.19, "RPBE": 1.66}, "r²SCAN's_range": [0.73, 2.19], "r²SCAN's_standard_error": 0.22, "methods'_agreement_beyond_0.05_eV": {"on_each_member's_sign": {"agree": 6, "disagree": 0}, "on_each_pair's_order": {"agree": 14, "disagree": 0, "too_close_to_tell": 1}}}, "barrier_eV": {"count": 6, "mean": {"PBEsol": 0.8, "RPBE": 0.84}, "r²SCAN's_range": [0.44], "r²SCAN's_standard_error": 0.17, "methods'_agreement_beyond_0.05_eV": {"on_each_member's_sign": {"agree": 6, "disagree": 0}, "on_each_pair's_order": {"agree": 11, "disagree": 1, "too_close_to_tell": 3}}}, "top_over_the_element_eV": {"count": 6, "mean": {"r²SCAN": 2.42, "PBEsol": 1.99, "RPBE": 2.49}, "r²SCAN's_range": [1.54, 2.96], "r²SCAN's_standard_error": 0.2, "methods'_agreement_beyond_0.05_eV": {"on_each_member's_sign": {"agree": 6, "disagree": 0}, "on_each_pair's_order": {"agree": 14, "disagree": 0, "too_close_to_tell": 1}}}}, "voids": [{"cell": 1, "solution_energy_eV": {"r²SCAN": 1.93, "PBEsol": 1.57, "RPBE": 2.14}, "barrier_eV": {"r²SCAN": 0.76, "PBEsol": 0.68, "RPBE": 0.66}, "top_over_the_element_eV": {"r²SCAN": 2.69, "PBEsol": 2.25, "RPBE": 2.81}, "end_over_start_eV": {"r²SCAN": -0.62, "PBEsol": -0.64, "RPBE": -0.51}, "log10_of_the_hop's_rate_per_s": {"100 °C": {"r²SCAN": 2.7, "PBEsol": 3.7, "RPBE": 3.9, "spread": 1.2}, "400 °C": {"r²SCAN": 7.5, "PBEsol": 8.1, "RPBE": 8.2, "spread": 0.7}}, "in_r²SCAN": {"start's_distance_from_the_void_Å": 1.5, "at_the_start": {"neighbours": {"N": {"count": 1, "shortest_Å": 2.33, "mean_Å": 2.33}, "Si": {"count": 2, "shortest_Å": 2.7, "mean_Å": 2.82}, "Zr": {"count": 7, "shortest_Å": 2.83, "mean_Å": 3.09}}, "charge_e": -0.18, "volume_Å³": 23.3, "moment_μB": 0.0}, "host_atoms_displaced_over_1_Å_at_the_start": {"N": 2}, "rise_in_the_cell's_pressure_on_insertion_GPa": 0.8, "estimated_change_at_a_relaxed_volume_eV": {"solution_energy": -0.02, "barrier": -0.01}, "at_the_top": {"neighbours": {"N": {"count": 1, "shortest_Å": 2.58, "mean_Å": 2.58}, "Si": {"count": 2, "shortest_Å": 2.64, "mean_Å": 2.66}, "Zr": {"count": 6, "shortest_Å": 2.78, "mean_Å": 3.07}}, "charge_e": -0.51, "volume_Å³": 25.4, "moment_μB": 0.0}, "moving_most_across_the_top": "the guest", "at_the_end": {"neighbours": {"Si": {"count": 1, "shortest_Å": 2.73, "mean_Å": 2.73}, "Zr": {"count": 7, "shortest_Å": 2.87, "mean_Å": 3.01}}, "charge_e": -1.17, "volume_Å³": 29.3, "moment_μB": 0.0}, "jump_Å": 2.54, "neighbours_left_behind": 6, "other_atoms_that_moved_over_1_Å": ["Si 3.2"], "band": [[0.0, 0.0], [0.1, 0.3], [0.2, 0.15], [0.3, 0.44], [1.1, 0.81], [2.0, 0.3], [2.1, 0.29], [2.0, 0.46], [2.3, -0.03], [2.5, -0.57], [2.5, -0.59]], "other_bands'_tops_eV": ["0.84", "1.27 (unfinished)", "1.75 (unfinished)"], "moved_with_spin": false, "rise_in_the_cell's_pressure_from_start_to_top_GPa": 0.23}}, {"cell": 1, "solution_energy_eV": {"r²SCAN": 2.19, "PBEsol": 1.89, "RPBE": 2.3}, "barrier_eV": {"r²SCAN": 0.76, "PBEsol": 0.65, "RPBE": 0.76}, "top_over_the_element_eV": {"r²SCAN": 2.96, "PBEsol": 2.54, "RPBE": 3.06}, "end_over_start_eV": {"r²SCAN": 0.52, "PBEsol": 0.15, "RPBE": 0.38}, "log10_of_the_hop's_rate_per_s": {"100 °C": {"r²SCAN": 2.6, "PBEsol": 4.1, "RPBE": 2.6, "spread": 1.5}, "400 °C": {"r²SCAN": 7.4, "PBEsol": 8.3, "RPBE": 7.5, "spread": 0.9}}, "host_settled_by_eV": {"r²SCAN": 0.08}, "in_r²SCAN": {"start's_distance_from_the_void_Å": 1.1, "at_the_start": {"neighbours": {"N": {"count": 2, "shortest_Å": 2.32, "mean_Å": 2.43}, "Si": {"count": 2, "shortest_Å": 2.97, "mean_Å": 2.97}, "Zr": {"count": 7, "shortest_Å": 2.85, "mean_Å": 3.18}}, "charge_e": -0.13, "volume_Å³": 23.8, "moment_μB": 0.0, "atoms_near": "N 1.52 0.52 1.68; N -2.12 -0.78 -1.17; Zr 2.35 -1.54 -0.48; Zr -0.12 1.83 2.21; N 0.11 -2.38 -1.65; Si -1.00 -1.35 -2.45; Si -1.40 -1.49 2.16; Zr -2.87 0.58 0.59; Zr 2.73 1.75 0.47; Zr -1.63 -2.92 -0.21; Zr -2.09 1.28 -2.32; N 0.99 3.12 0.87; N -0.66 0.04 -3.39; Zr 1.03 1.39 -3.10"}, "host_atoms_displaced_over_1_Å_at_the_start": {"Zr": 1}, "rise_in_the_cell's_pressure_on_insertion_GPa": 1.41, "estimated_change_at_a_relaxed_volume_eV": {"solution_energy": -0.07, "barrier": 0.0}, "at_the_top": {"neighbours": {"N": {"count": 1, "shortest_Å": 2.48, "mean_Å": 2.48}, "Si": {"count": 1, "shortest_Å": 2.51, "mean_Å": 2.51}, "Zr": {"count": 5, "shortest_Å": 2.84, "mean_Å": 2.93}}, "charge_e": -0.5, "volume_Å³": 24.7, "moment_μB": 0.0}, "moving_most_across_the_top": "the guest", "at_the_end": {"neighbours": {"Si": {"count": 1, "shortest_Å": 2.48, "mean_Å": 2.48}, "Zr": {"count": 8, "shortest_Å": 2.82, "mean_Å": 3.11}}, "charge_e": -1.07, "volume_Å³": 27.3, "moment_μB": 0.0}, "jump_Å": 2.66, "neighbours_left_behind": 6, "other_atoms_that_moved_over_1_Å": ["Si 2.2"], "band": [[0.0, 0.0], [0.3, 0.16], [0.7, 0.46], [1.1, 0.62], [1.5, 0.82], [1.9, 0.51], [1.9, 0.57], [2.1, 0.77], [2.4, 0.74], [2.7, 0.59]], "band's_warnings": ["neb_end_point"], "other_bands'_tops_eV": ["0.82", "1.14", "1.14 (unfinished)", "1.15 (unfinished)", "1.16 (unfinished)", "1.33 (unfinished)"], "moved_with_spin": false, "rise_in_the_cell's_pressure_from_start_to_top_GPa": -0.03}}, {"cell": 2, "solution_energy_eV": {"r²SCAN": 1.33, "PBEsol": 0.96, "RPBE": 1.5}, "barrier_eV": {"PBEsol": 1.18, "RPBE": 1.12}, "top_over_the_element_eV": {"PBEsol": 2.14, "RPBE": 2.63}, "end_over_start_eV": {"PBEsol": 0.82, "RPBE": 0.85}, "log10_of_the_hop's_rate_per_s": {"100 °C": {"r²SCAN": -4.5, "PBEsol": -3.0, "RPBE": -2.3, "spread": 2.2}, "400 °C": {"r²SCAN": 3.5, "PBEsol": 4.3, "RPBE": 4.7, "spread": 1.2}}, "in_r²SCAN": {"start's_distance_from_the_void_Å": 0.3, "at_the_start": {"neighbours": {"N": {"count": 1, "shortest_Å": 2.42, "mean_Å": 2.42}, "Si": {"count": 2, "shortest_Å": 2.58, "mean_Å": 2.64}, "Zr": {"count": 6, "shortest_Å": 2.94, "mean_Å": 3.24}}, "charge_e": 0.3, "volume_Å³": 20.9, "moment_μB": 0.0, "atoms_near": "N -1.92 -0.05 -1.47; Si 1.98 -1.48 -0.75; N -1.43 -1.42 1.76; Si 0.99 2.35 -0.91; Zr -2.36 1.71 -0.32; Zr -0.15 -0.29 3.11; Zr -2.38 -2.07 -0.22; Zr 3.02 0.94 0.64; N 2.18 -0.74 2.32; N -0.35 1.80 2.83; N -0.84 -3.07 -1.32; Zr -0.91 1.11 -3.19; Zr 2.25 0.36 -2.68"}, "host_atoms_displaced_over_1_Å_at_the_start": {}, "rise_in_the_cell's_pressure_on_insertion_GPa": 0.86, "estimated_change_at_a_relaxed_volume_eV": {"solution_energy": -0.03, "barrier": -0.01}, "at_the_top": {"neighbours": {"Si": {"count": 2, "shortest_Å": 2.55, "mean_Å": 2.65}, "Zr": {"count": 4, "shortest_Å": 2.75, "mean_Å": 3.14}}, "charge_e": -0.1, "volume_Å³": 26.1, "moment_μB": 0.0, "cell's_moment_μB": 0.6}, "moving_most_across_the_top": "the guest", "at_the_end": {"neighbours": {"N": {"count": 1, "shortest_Å": 2.36, "mean_Å": 2.36}, "Si": {"count": 1, "shortest_Å": 2.73, "mean_Å": 2.73}, "Zr": {"count": 6, "shortest_Å": 2.8, "mean_Å": 3.2}}, "charge_e": -0.07, "volume_Å³": 25.1, "moment_μB": 0.0}, "jump_Å": 3.04, "neighbours_left_behind": 6, "other_atoms_that_moved_over_1_Å": ["Zr 1.5"], "band": [[0.0, 0.0], [0.2, 0.17], [0.4, 0.78], [0.7, 0.77], [1.0, 0.82], [1.4, 1.04], [1.9, 1.26], [2.4, 1.1], [3.0, 0.94], [3.0, 0.99], [3.0, 0.97]], "band's_warnings": ["neb_end_point"], "other_bands'_tops_eV": ["1.26", "1.31", "1.88 (unfinished)", "2.40 (unfinished)"], "proposed_paths_that_gave_no_band": 1, "moved_with_spin": false, "rise_in_the_cell's_pressure_from_start_to_top_GPa": 0.16}}, {"cell": 2, "solution_energy_eV": {"r²SCAN": 1.1, "PBEsol": 0.78, "RPBE": 1.35}, "barrier_eV": {"r²SCAN": 0.44, "PBEsol": 0.31, "RPBE": 0.34}, "top_over_the_element_eV": {"r²SCAN": 1.54, "PBEsol": 1.09, "RPBE": 1.69}, "end_over_start_eV": {"r²SCAN": 0.29, "PBEsol": 0.29, "RPBE": 0.26}, "log10_of_the_hop's_rate_per_s": {"100 °C": {"r²SCAN": 7.0, "PBEsol": 8.7, "RPBE": 8.2, "spread": 1.7}, "400 °C": {"r²SCAN": 9.9, "PBEsol": 10.8, "RPBE": 10.6, "spread": 0.9}}, "host_settled_by_eV": {"r²SCAN": 0.15}, "in_r²SCAN": {"start's_distance_from_the_void_Å": 0.7, "at_the_start": {"neighbours": {"N": {"count": 2, "shortest_Å": 2.26, "mean_Å": 2.4}, "Si": {"count": 1, "shortest_Å": 2.92, "mean_Å": 2.92}, "Zr": {"count": 4, "shortest_Å": 3.14, "mean_Å": 3.19}}, "charge_e": null, "moment_μB": 0.0, "cell's_moment_μB": 0.6, "atoms_near": "N -1.71 -0.54 -1.38; N -0.71 2.15 -1.13; Si -1.74 1.09 -2.07; Si -0.52 -0.94 2.85; N 0.70 -3.03 0.05; Zr 2.06 -1.89 1.42; Zr 2.89 1.02 0.71; Si 0.03 3.15 0.14; Zr -1.26 -2.75 -0.96; N 3.00 -0.98 -0.38; Zr -1.31 1.59 2.57; N 1.57 2.79 0.90; N -3.07 0.76 1.28; N 0.05 -2.11 -2.75; N 2.51 -0.11 2.44; N -2.32 -2.45 0.95"}, "host_atoms_displaced_over_1_Å_at_the_start": {"Si": 1, "Zr": 1}, "rise_in_the_cell's_pressure_on_insertion_GPa": 0.58, "estimated_change_at_a_relaxed_volume_eV": {"solution_energy": -0.03, "barrier": 0.0}, "at_the_top": {"neighbours": {"N": {"count": 1, "shortest_Å": 2.26, "mean_Å": 2.26}, "Si": {"count": 1, "shortest_Å": 2.76, "mean_Å": 2.76}, "Zr": {"count": 5, "shortest_Å": 3.06, "mean_Å": 3.22}}, "charge_e": 0.35, "volume_Å³": 23.2, "moment_μB": 0.0, "cell's_moment_μB": 0.4, "atoms_near": "N -1.56 1.58 0.40; Si -2.67 0.47 -0.51; N -2.66 -1.21 0.01; N -0.67 -2.74 -1.18; N 2.26 -1.66 1.23; Zr 2.97 -0.52 -0.56; Zr 0.13 -1.51 -2.71; Si -0.76 2.52 1.72; Si -1.70 0.59 -2.58; Zr 2.16 0.38 2.27; Si 0.77 1.22 -2.84; N 1.98 -1.85 -1.81; N 0.78 2.09 2.44; N 2.90 1.53 0.55; Zr 1.27 -3.11 -0.20; Zr -0.45 3.17 -1.22"}, "moving_most_across_the_top": "the guest", "at_the_end": {"neighbours": {"N": {"count": 1, "shortest_Å": 2.48, "mean_Å": 2.48}, "Si": {"count": 3, "shortest_Å": 2.73, "mean_Å": 2.83}, "Zr": {"count": 6, "shortest_Å": 2.91, "mean_Å": 3.19}}, "charge_e": null, "moment_μB": 0.0, "cell's_moment_μB": 0.5}, "jump_Å": 2.72, "neighbours_left_behind": 4, "other_atoms_that_moved_over_1_Å": [], "band": [[0.0, 0.0], [0.6, 0.09], [1.2, 0.27], [1.9, 0.46], [2.3, 0.38], [2.6, 0.35], [2.7, 0.33]], "other_bands'_tops_eV": ["0.46", "0.88 (unfinished)"], "moved_with_spin": false, "rise_in_the_cell's_pressure_from_start_to_top_GPa": 0.02}}, {"cell": 3, "doubts": ["Some of these results are doubtful; see the notes after them."], "solution_energy_eV": {"r²SCAN": 1.45, "PBEsol": 1.16, "RPBE": 1.66}, "barrier_eV": {"r²SCAN": 0.9, "PBEsol": 0.82, "RPBE": 0.68}, "top_over_the_element_eV": {"r²SCAN": 2.35, "PBEsol": 1.98}, "end_over_start_eV": {"r²SCAN": 0.6, "PBEsol": 0.53, "RPBE": 0.33}, "log10_of_the_hop's_rate_per_s": {"100 °C": {"r²SCAN": 0.8, "PBEsol": 1.9, "RPBE": 3.7, "spread": 2.9}, "400 °C": {"r²SCAN": 6.4, "PBEsol": 7.0, "RPBE": 8.1, "spread": 1.7}}, "host_settled_by_eV": {"r²SCAN": 0.33}, "in_r²SCAN": {"start's_distance_from_the_void_Å": 1.4, "at_the_start": {"neighbours": {"N": {"count": 3, "shortest_Å": 2.23, "mean_Å": 2.38}, "Si": {"count": 2, "shortest_Å": 2.67, "mean_Å": 2.75}, "Zr": {"count": 6, "shortest_Å": 2.94, "mean_Å": 3.27}}, "charge_e": 0.64, "volume_Å³": 18.3, "moment_μB": 0.0}, "host_atoms_displaced_over_1_Å_at_the_start": {}, "rise_in_the_cell's_pressure_on_insertion_GPa": 1.03, "estimated_change_at_a_relaxed_volume_eV": {"solution_energy": -0.02, "barrier": -0.05}, "at_the_top": {"neighbours": {"N": {"count": 1, "shortest_Å": 2.19, "mean_Å": 2.19}, "Si": {"count": 1, "shortest_Å": 2.52, "mean_Å": 2.52}, "Zr": {"count": 4, "shortest_Å": 2.83, "mean_Å": 2.99}}, "charge_e": 0.19, "volume_Å³": 22.0, "moment_μB": 0.0}, "moving_most_across_the_top": "the guest", "at_the_end": {"neighbours": {"Si": {"count": 4, "shortest_Å": 2.52, "mean_Å": 2.79}, "Zr": {"count": 6, "shortest_Å": 2.89, "mean_Å": 3.14}}, "charge_e": -0.36, "volume_Å³": 24.3, "moment_μB": 0.0}, "jump_Å": 2.5, "neighbours_left_behind": 7, "other_atoms_that_moved_over_1_Å": ["Si 2.2"], "band": [[0.0, 0.0], [0.1, 0.16], [0.2, 0.95], [0.8, 0.95], [1.6, 0.78], [2.2, 0.62], [2.5, 0.6]], "other_bands'_tops_eV": ["0.98", "0.99", "1.07 (unfinished)", "1.22 (unfinished)"], "proposed_paths_that_gave_no_band": 1, "moved_with_spin": false, "rise_in_the_cell's_pressure_from_start_to_top_GPa": 0.68}, "notes_on_the_results": {"doubts": ["The host settled by 0.3 eV around this guest, so its cell is no longer quite the one that other guests met."]}}, {"cell": 3, "took_the_site_of_a_host_atom": "Si", "doubts": ["Some of these results are doubtful; see the notes after them."], "solution_energy_eV": {"r²SCAN": 0.73, "PBEsol": 0.77, "RPBE": 0.98}, "end_over_start_eV": {"PBEsol": 0.56, "RPBE": 0.99}, "log10_of_the_hop's_rate_per_s": {"100 °C": {"r²SCAN": -8.9, "PBEsol": -2.8, "RPBE": -6.7, "spread": 6.1}, "400 °C": {"r²SCAN": 1.1, "PBEsol": 4.5, "RPBE": 2.3, "spread": 3.4}}, "in_r²SCAN": {"start's_distance_from_the_void_Å": 2.1, "at_the_start": {"neighbours": {"Si": {"count": 1, "shortest_Å": 2.59, "mean_Å": 2.59}, "Zr": {"count": 7, "shortest_Å": 2.82, "mean_Å": 3.14}}, "charge_e": -0.69, "volume_Å³": 28.6, "moment_μB": 0.0}, "host_atoms_displaced_over_1_Å_at_the_start": {"N": 1, "Si": 1}, "rise_in_the_cell's_pressure_on_insertion_GPa": 1.96, "estimated_change_at_a_relaxed_volume_eV": {"solution_energy": -0.13, "barrier": 0.09}, "at_the_top": {"neighbours": {"N": {"count": 1, "shortest_Å": 2.17, "mean_Å": 2.17}, "Si": {"count": 1, "shortest_Å": 2.97, "mean_Å": 2.97}, "Zr": {"count": 5, "shortest_Å": 2.83, "mean_Å": 3.22}}, "charge_e": 0.36, "volume_Å³": 24.0, "moment_μB": 0.0, "cell's_moment_μB": 0.8, "atoms_near": "N 1.99 -0.87 -0.11; Zr -2.80 -0.26 -0.28; Si -1.52 -0.61 2.47; Zr 2.68 0.49 1.32; N 2.03 2.22 0.42; N -0.63 -2.98 -0.53; N -2.11 -0.38 -2.32; Zr 1.40 -2.95 0.00; Zr -1.75 2.07 2.02; N 1.27 0.91 -3.08"}, "moving_most_across_the_top": "Zr, 4.0 Å from the guest", "at_the_end": {"neighbours": {"N": {"count": 2, "shortest_Å": 2.16, "mean_Å": 2.34}, "Zr": {"count": 5, "shortest_Å": 2.88, "mean_Å": 3.2}}, "charge_e": 0.55, "volume_Å³": 22.9, "moment_μB": 0.0, "cell's_moment_μB": 0.7}, "jump_Å": 1.84, "neighbours_left_behind": 5, "other_atoms_that_moved_over_1_Å": ["Zr 1.6", "N 1.5", "N 1.3", "N 1.2", "Zr 1.1"], "band": [[0.0, 0.0], [0.1, 0.13], [0.1, 0.42], [0.6, 0.77], [1.0, 0.87], [1.1, 1.08], [1.0, 1.0], [1.1, 1.65], [1.3, 1.22], [1.8, 1.09]], "other_bands'_tops_eV": ["1.33 (to no well)", "2.56 (unfinished)", "2.62 (unfinished)"], "proposed_paths_that_gave_no_band": 1, "moved_with_spin": false, "rise_in_the_cell's_pressure_from_start_to_top_GPa": -0.78}, "notes_on_the_results": {"doubts": ["The motion across the top is chiefly that of other atoms, so the barrier of the hopping atom's own step may differ."]}}], "run_times": ["a search for paths on the learned potential PET-MAD-S 1.6 (113 atoms): 3,320 s on 16 vCPUs (AMD EPYC).", "r²SCAN relaxations and elastic bands in our DFT code, for a guest in a void, 15 runs (113 atoms): 14 to 104 s each on one H100.", "searches for saddles and their ends with a learned potential, and not DFT, 6 runs (113 atoms): 32 to 92 s each on one shared H100.", "searches for lower electronic states, and single points in r²SCAN, PBEsol and RPBE, in our DFT code, 9 runs (112 to 113 atoms): 28 to 133 s each on one H100.", "a search for paths on the learned potential PET-MAD-S 1.6, 3 runs (113 atoms): 1,109 to 1,953 s each on 4 vCPUs (AMD EPYC, Intel Xeon).", "r²SCAN relaxation of an element's crystal in our DFT code (1 atoms): 19 s on 8 vCPUs (AMD EPYC).", "PBEsol relaxation of an element's crystal in our DFT code (1 atoms): 16 s on 8 vCPUs (AMD EPYC).", "RPBE relaxation of an element's crystal in our DFT code (1 atoms): 20 s on 8 vCPUs (AMD EPYC).", "searches for lower electronic states, and single points in r²SCAN, PBEsol and RPBE, in our DFT code, 3 runs (112 atoms): 25 to 44 s each on one H200."]}